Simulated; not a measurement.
{"formula": "BaSnO3", "space_group": "C2/c", "property": "relaxed structure and formation energy", "method": {"name": "r²SCAN", "program": "dft", "known_error": "On oxides and halides in our tests, it missed measured formation enthalpies by 0.07 eV per atom and volumes by 1% on average. Its competing phases and elements may have used any of our builds. Put on one zero, their energies agreed within 0.13 meV per atom in nine of ten, but about one magnetic run in fifty ended in another state."}, "notes": ["A learned potential took the relaxation's first steps, and DFT finished it. No distortion of lower symmetry was looked for, except any that an order of spins or orbitals brings, so the crystal may be unstable against one.", "The values with spin–orbit coupling rest on a further run, with no atom moved. All the others leave it out.", "The hull is built from a list of measured and predicted phases of these elements, in the same method. Most of those were relaxed by a learned potential and then loosely by DFT, which in a few left the potential's cell as it was.", "A label such as Sn1 counts that element's sites, in the structure's order.", "The formation energy is relative to bcc Ba, grey Sn and O₂ molecules.", "The gap in r²SCAN is typically 20 to 30% too narrow, by our tests."], "structure": {"cell": {"a": 11.538, "b": 10.498, "c": 5.513, "beta": 92.67}, "sites": [["Ba", "8f", 0.2062, 0.1089, 0.2906], ["Sn", "4e", 0, 0.4247, 0.25], ["Sn", "4e", 0, 0.7503, 0.25], ["O", "8f", 0.0937, 0.2959, 0.4479], ["O", "8f", 0.0929, 0.4267, 0.928], ["O", "8f", 0.129, 0.1321, 0.8497]], "relaxed_in": "r²SCAN", "before_relaxation": {"source": "a calculated one from the Alexandria database", "space_group": "C2/c", "cell": {"a": 11.697, "b": 10.613, "c": 5.605, "beta": 92.86}, "sites": [["Ba", "8f", 0.2064, 0.1096, 0.2883], ["Sn", "4e", 0, 0.4247, 0.25], ["Sn", "4e", 0, 0.7516, 0.25], ["O", "8f", 0.0938, 0.2954, 0.4489], ["O", "8f", 0.0935, 0.4265, 0.929], ["O", "8f", 0.1292, 0.1304, 0.8487]]}}, "values": {"formation_energy_eV_per_atom": -2.327, "energy_above_hull_meV_per_atom": 136, "cohesive_energy_eV_per_atom": 5.09, "band_gap_eV": 3.16, "gap_is_direct": false, "least_direct_gap_eV": 3.23, "density_g_per_cm3": 6.06, "volume_Å3_per_atom": 16.68, "magnetic_order": "none", "formation_energy_with_spin_orbit_eV_per_atom": -2.323, "band_gap_with_spin_orbit_eV": 3.16, "least_direct_gap_with_spin_orbit_eV": 3.23, "dimensions_of_bonding": 3, "is_polar": false, "nearest_neighbours_Å": {"Sn–O": 1.99, "Ba–O": 2.53}, "neighbours": {"Ba": "8 O (5 at 2.53 to 2.85 and 3 at 3.26 to 3.43 Å) [2 more O at 4.07 to 4.14 Å]", "Sn1": "6 O (2 at 2.02, 2 at 2.11 and 2 at 2.12 Å) [SnO₆ octahedron, angles 80 to 100°]", "Sn2": "6 O (2 at 1.99, 2 at 2.08 and 2 at 2.34 Å)", "O1": "2 Sn at 2.02 and 2.08 Å (108° apart) and 2 Ba at 2.53 and 2.85 Å", "O2": "3 Sn (1 at 2.11, 1 at 2.12 and 1 at 2.34 Å) and 2 Ba at 2.69 and 3.33 Å", "O3": "1 Sn at 1.99 Å and 3 Ba (1 at 2.56, 1 at 2.71 and 1 at 3.26 Å)"}, "shortest_distances_of_other_pairs_Å": {"Sn–Sn": 3.18, "Ba–Ba": 3.58, "Ba–Sn": 3.72}, "lowest_mixture_of_other_formulas": [{"formula": "Ba4Sn3O10", "space_group": "I4/mmm", "share_of_atoms": 0.85, "formation_energy_eV_per_atom": -2.526, "structure_is_by_analogy": true}, {"formula": "SnO2", "space_group": "P4_2/mnm", "share_of_atoms": 0.15, "formation_energy_eV_per_atom": -1.869, "structure_is_from": "the Materials Project"}], "energy_above_that_mixture_meV_per_atom": 100}, "measured": ["Measured on BaSnO3 (cubic perovskite, Pm-3m): band gap 2.99 eV (single crystal, 297 K, indirect, optical transmission).", "Measured on BaSnO3 (perovskite, Pm-3m): band gap 3.1 eV.", "Measured on BaSnO3 (cubic perovskite, Pm-3m): band gap 2.99 eV (single crystal, 298 K, indirect, melt-grown, undoped, optical absorption).", "Measured on BaSnO3 (Pm-3m): density 7.24 g/cm³.", "Measured on BaSnO3 (cubic perovskite, Pm-3m): smallest direct gap 3.57 eV (single crystal, 300 K, STEM-EELS).", "Measured on BaSnO3 (cubic perovskite, Pm-3m): smallest direct gap 3.1 eV (single crystal, optical transmission).", "Measured on BaSnO3 (Pm-3m): volume 13.87 Å³/atom (diffraction)."], "notes_on_the_results": {"notes": ["Through its 8 O, Ba shares faces with 3 Ba and 1 Sn, edges with 1 Ba and 3 Sn, and corners with 4 Ba and 5 Sn. Through its 6 O, Sn1 shares edges with 4 Ba and 5 Sn, and corners with 4 Ba. Through its 6 O, Sn2 shares faces with 2 Ba, edges with 2 Ba and 3 Sn, and corners with 6 Ba.", "The crystal lies 136 meV per atom above another structure of this formula, a measured one (COD 1538370) in space group Pm-3m. That structure has a formation energy of −2.463 eV per atom and 14.1 Å³ per atom, and is listed with 5 atoms in its primitive cell. On its own mesh of k-points, that structure's gap is 1.6 eV in r²SCAN.", "No moments survive from a start with parallel spins.", "The band gap is indirect, from a point near k = (0.03, 0.66, 0.01) to Γ. The least direct gap lies at Γ. Here k is in the reciprocal axes of the conventional cell."]}, "run_times": {"relaxation_and_ground_state": ["The learned potential PET-MAD, first guess at the structure, which DFT may not use (20 atoms): 9 s on 4 vCPUs (AMD EPYC).", "r²SCAN single point, 2 runs (20 atoms): 11 s (24 k-points) and 25 s (30 k-points, spin-polarised) on 4 vCPUs (AMD EPYC).", "r²SCAN single point (20 atoms, 128 k-points): 11 s on 16 vCPUs (AMD EPYC).", "r²SCAN relaxation (20 atoms, 30 k-points, 7 steps): 10 s on 16 vCPUs (AMD EPYC).", "r²SCAN single point with band energies (20 atoms, 30 k-points, bands at 72 k-points): 12 s on 16 vCPUs (AMD EPYC).", "r²SCAN single point with band energies, 2 runs (20 atoms, 30 k-points): 17 s (bands at 15 k-points) and 18 s (bands at 20 k-points) on 4 vCPUs (AMD EPYC).", "r²SCAN+SOC single point with band energies (20 atoms, 24 k-points, bands at 12 k-points): 14 s on 16 vCPUs (AMD EPYC).", "Together these used 18 vCPU-minutes."]}}